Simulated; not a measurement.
{"formula": "Ba2PtAuN", "space_group": "P4/mmm", "property": "electric field gradients and quadrupole couplings", "method": {"name": "r²SCAN+rVV10", "program": "dft", "known_error": "These runs use's own PAW data, which differ from the ground state's."}, "notes": ["The gradients are for atoms at rest. Vzz is the tensor's principal value of largest size. A coupling is the size of eQVzz/h, for the isotope's tabulated quadrupole moment Q (Stone, IAEA, INDC(NDS)-0833, 2021).", "Spin–orbit coupling is left out, which can move the gradients at and beside Pt and Au. In our tests it moved some heavy elements' by next to nothing, and Bi's in Bi₂Se₃ by over half."], "caution": "Some of these results are doubtful; see the notes after them.", "structure": {"cell": {"a": 5.709, "c": 3.825}, "sites": [["Ba", "2e", 0, 0.5, 0.5], ["Pt", "1a", 0, 0, 0], ["Au", "1c", 0.5, 0.5, 0], ["N", "1b", 0, 0, 0.5]], "relaxed_in": "r²SCAN+rVV10", "starting_structure": "a calculated one from the Alexandria database"}, "values": {"sites": {"Ba": {"Vzz_1e21_V_per_m2": -21.0, "asymmetry": 0.14, "isotope": "137Ba", "quadrupole_coupling_size_MHz": 120, "highest_NQR_line_MHz": 60.0}, "Pt": {"Vzz_1e21_V_per_m2": null}, "Au": {"Vzz_1e21_V_per_m2": -7.48, "asymmetry": 0.0, "Vzz_axis": "along c (towards a neighbouring Au)", "isotope": "197Au", "quadrupole_coupling_size_MHz": 98.9, "highest_NQR_line_MHz": 49.4}, "N": {"Vzz_1e21_V_per_m2": -0.48, "asymmetry": 0.0, "isotope": "14N", "quadrupole_coupling_size_MHz": 0.24, "highest_NQR_line_MHz": 0.18}}}, "ground_state": {"method": "r²SCAN+rVV10", "program": "dft", "energy_above_hull_meV_per_atom": 19, "magnetic_order": "none"}, "notes_on_the_results": {"notes": ["In 10²¹ V/m², Vzz comes out as −44.3 (asymmetry 0.00) at Pt. That isn't given as a value, since it's what is left of large parts that cancel, on which our codes have disagreed.", "At Au, a coarser mesh of k-points changes the gradient by 7%.", "By Löwdin's projections in the DFT code, Au's d orbitals hold 9.73 electrons, and dxy + dx²−y² − (dxz + dyz)/2 − dz² is +0.01, with z along the axis of Vzz. These counts move charge from anions to cations, so they compare only between sites with like neighbours, and to about 0.03 electron. A positive imbalance makes Vzz more positive, but uneven p orbitals, which aren't counted, often outweigh it.", "The gradient at Au is less sure than the known error says. Those of linear gold(I) were 11 to 38% too small, and those of square-planar gold(III) up to 1.9 mm/s off, most of all where the measured one is near zero.", "At Ba and N, a coarser mesh of k-points may change the gradient by up to a quarter, or by 0.04 × 10²¹ V/m² where it is small."]}, "run_times": {"this_property": ["r²SCAN+rVV10 single point with electric field gradients (5 atoms, 3,000 k-points): 76 s on 4 vCPUs (Intel Xeon).", "r²SCAN+rVV10 single point with electric field gradients on a coarser k-mesh as a check (5 atoms, 1,408 k-points): 42 s on 4 vCPUs (Intel Xeon).", "r²SCAN+rVV10 single point (5 atoms, 648 k-points): 15 s on 4 vCPUs (AMD EPYC).", "Together these used 8.9 vCPU-minutes."]}}